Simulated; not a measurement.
{"formula": "Ti4TaRh3", "space_group": "P4/mmm", "property": "electric field gradients and quadrupole couplings", "method": {"name": "r²SCAN", "program": "dft", "known_error": "In our tests on 74 crystals, 83 quadrupole couplings of various elements lay typically 10% from the measured ones, and within 25% four times in five, though small ones can be far off."}, "notes": ["The gradients are for atoms at rest. Vzz is the tensor's principal value of largest size. A coupling is the size of eQVzz/h, for the isotope's tabulated quadrupole moment Q (Stone, IAEA, INDC(NDS)-0833, 2021). A site's number counts its element's sites in the structure's order.", "Spin–orbit coupling is left out, which can move the gradients at and beside Ta. In our tests it moved some heavy elements' by next to nothing, and Bi's in Bi₂Se₃ by over half."], "caution": "Some of these results are doubtful; see the notes after them.", "values": {"sites": {"Ti1": {"Vzz_1e21_V_per_m2": 0.11, "asymmetry": 0.0, "Vzz_axis": "along c", "isotope": "49Ti", "quadrupole_coupling_size_MHz": 0.651, "highest_NQR_line_MHz": 0.139}, "Ti2": {"Vzz_1e21_V_per_m2": 0.85, "asymmetry": 0.0, "Vzz_axis": "along c", "isotope": "49Ti", "quadrupole_coupling_size_MHz": 5.07, "highest_NQR_line_MHz": 1.09}, "Ta": {"Vzz_1e21_V_per_m2": 28.2, "asymmetry": 0.0, "isotope": "181Ta", "quadrupole_coupling_size_MHz": 2160, "highest_NQR_line_MHz": 463}, "Rh1": {"Vzz_1e21_V_per_m2": -3.45, "asymmetry": 0.0}, "Rh2": {"Vzz_1e21_V_per_m2": -5.22, "asymmetry": 0.0}}}, "structure": {"cell": {"a": 3.123, "c": 12.603}, "sites": [["Ti", "2g", 0, 0, 0.1365], ["Ti", "2g", 0, 0, 0.3797], ["Ta", "1c", 0.5, 0.5, 0], ["Rh", "1d", 0.5, 0.5, 0.5], ["Rh", "2h", 0.5, 0.5, 0.2627]], "relaxed_in": "r²SCAN", "starting_structure": "a calculated one from the Alexandria database"}, "ground_state": {"method": "r²SCAN", "program": "dft", "energy_above_hull_meV_per_atom": 42, "magnetic_order": "none"}, "notes_on_the_results": {"notes": ["At Ti1, a coarser mesh of k-points changes the gradient by 6%.", "At Ta, Rh1 and Rh2, a coarser mesh of k-points may change the gradient by up to a quarter, or by 0.04 × 10²¹ V/m² where it is small."]}, "run_times": {"this_property": ["r²SCAN single point with electric field gradients (8 atoms, 3,200 k-points): 19 s on 16 vCPUs (AMD EPYC).", "r²SCAN single point with electric field gradients (8 atoms, 1,536 k-points): 27 s on 4 vCPUs (AMD EPYC).", "Together these used 6.9 vCPU-minutes."]}}